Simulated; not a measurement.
{"formula": "BaLaIn2", "space_group": "P4/mmm", "property": "plasma frequency and Fermi velocity", "method": {"name": "r²SCAN", "program": "The DFT code and BoltzTraP2 26.3.1", "known_error": "In our tests on 28 metals, its plasma frequencies missed the measured ones by 13% in the median and were mostly too high, most of all in the magnets Fe and FeSn, at 1.7 and 2.6 times the measured."}, "notes": ["BoltzTraP2 interpolated the bands from 147 irreducible k-points. The sums over the Fermi surface are at 300 K, without spin–orbit coupling. The plasma frequency is Drude's, unscreened. All electrons are taken to have one mean free path λ, which isn't calculated. Correlations that make electrons heavier are left out."], "structure": {"cell": {"a": 4.135, "c": 8.129}, "sites": [["Ba", "1a", 0, 0, 0], ["La", "1b", 0, 0, 0.5], ["In", "2h", 0.5, 0.5, 0.2847]], "relaxed_in": "r²SCAN", "starting_structure": "a calculated one from the Alexandria database"}, "values": {"plasma_frequency_eV": 3.78, "rms_fermi_velocity_1e5_m_per_s": 6.07, "resistivity_times_mean_free_path_1e-16_ohm_m2": 22.5, "lowest_plasma_frequency_eV": 3.13, "highest_plasma_frequency_eV": 4.06, "resistivity_times_mean_free_path_along_best_axis_1e-16_ohm_m2": 18.7, "resistivity_times_mean_free_path_along_worst_axis_1e-16_ohm_m2": 38.0}, "ground_state": {"method": "r²SCAN", "program": "dft", "energy_above_hull_meV_per_atom": 36, "magnetic_order": "none"}, "notes_on_the_results": {"notes": ["The plasma frequency is 4.06 eV in the ab plane and 3.13 along c, with a root mean square of 3.78. On their own k-mesh, these sums have 0.52 states per eV and atom at the Fermi level.", "The resistivity times λ is 18.7 × 10⁻¹⁶ Ω m² in the ab plane and 38.0 along c, with a harmonic mean of 22.5."]}, "run_times": {"this_property": ["r²SCAN single point with band energies, 3 runs (4 atoms, 300 k-points): from 7 s (bands at 65 k-points) to 15 s (bands at 320 k-points) on 4 vCPUs (AMD EPYC), summing to 30 s.", "BoltzTraP2, band interpolation and Boltzmann transport, 2 runs (4 atoms): 7 s (5 bands, 65 irreducible k-points) and 8 s (4 bands, 147 irreducible k-points) on 4 vCPUs (AMD EPYC).", "Together these used 3.0 vCPU-minutes."]}}